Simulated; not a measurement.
{"formula": "Al2SiO5", "space_group": "Pnma", "property": "point defect", "of": {"defect": "B on Si's site"}, "method": {"name": "r²SCAN supercell at one k-point, searched from several starting structures in PBEsol, corrected for its size, and set against HSE06's band edges", "program": "VASP 6.6.1, with our DFT code for the band edges and the permittivity, and pydefect 0.10.1 for the correction", "known_error": "Twenty-four acceptors' levels were 0.26 eV from measured ones on average, and mostly too deep; formation energies were 0.5 eV off for Schottky and Frenkel pairs, nearly all in halides, and a like calculation of neutral oxygen vacancies was 0.8 eV off."}, "notes": ["Charges from +1 to −1 were calculated, in a supercell of 64 atoms whose images lie 9.5 Å apart. There, at one mean-value k-point, away from Γ, VASP relaxed nine defect structures with PBEsol, and then, with r²SCAN, the best at each charge that the defect held. A relaxation stops, often at its first step in the second functional, once it is predicted to gain under 4 meV more in the first or 8 meV in the second, and that gain is counted. One that runs out of steps may have up to 50 meV left. The size correction (after Kumagai and Oba) uses a static permittivity of 6.5 to 7.5 by axis.", "Each charge's spin was chosen at a k-point that splits degenerate levels, and in PBEsol unless another came close there, so a higher one may be the true one. Only the nearest neighbours are listed, so longer bonds may be left out. HSE06 often makes so wide a gap too narrow, by a few tenths of an eV or, in the widest, by over 2 eV, so levels may lie further from one edge or both than is given, and one just inside the true gap may be missed. The edges' error also passes into the formation energies of charged states, and of those with a shallow or localised carrier.", "The remaining notes are on the crystal's structure and ground state.", "The gap in r²SCAN is typically 20 to 30% too narrow, by our tests."], "caution": "Some of these results are doubtful; see the notes after them.", "values": {"host_band_gap_eV": 7.07, "stable_charges": [0, -1], "further_charges_may_be_stable": true, "transition_levels": [{"charges": "0/-1", "above_valence_band_eV": 1.8, "below_conduction_band_eV": 5.27}], "formation_energy_with_fermi_level_at_valence_band_top_eV": {"0": 2.45, "-1": 4.25}, "formation_energy_with_fermi_level_in_mid_gap_eV": 0.72, "growth_for_these_energies": {"favours_the_defect": "most", "chemical_potentials_from_elements_at_0_K_eV": {"B": -5.16, "Si": -6.88}, "in_equilibrium_with": ["O₂ gas at 1000 K and 1 bar", "solid Al₂O₃ from the Materials Project", "solid Al₇Si₃O₁₅(BO₃) from the Materials Project"]}, "unpaired_electrons": {"0": 1, "-1": 0}, "capture_of_a_carrier": {"charge_before": 0, "captures": "electron", "zero_phonon_line_eV": 5.27, "relaxation_energy_eV": 0.98, "mean_phonon_energy_meV": 94, "huang_rhys_factor": 10.4, "classical_barrier_to_nonradiative_capture_eV": 4.7, "emission_peak_if_radiative_eV": 4.29, "emission_width_at_300_K_eV": 0.73}}, "structure": {"cell": {"a": 7.68, "b": 5.767, "c": 7.499}, "sites": [["Al", "4a", 0, 0, 0], ["Al", "4c", 0.1549, 0.25, 0.3575], ["Si", "4c", 0.3403, 0.25, 0.8464], ["O", "4c", 0.0017, 0.25, 0.5231], ["O", "4c", 0.0665, 0.25, 0.1431], ["O", "4c", 0.4091, 0.25, 0.6399], ["O", "8d", 0.2227, 0.0143, 0.8742]], "relaxed_in": "r²SCAN", "starting_structure": "a measured one from the Crystallography Open Database"}, "ground_state": {"method": "r²SCAN", "program": "our DFT code", "energy_above_hull_meV_per_atom": 0, "magnetic_order": "none"}, "notes_on_the_results": {"notes": ["Aligned by the mean electrostatic potential, HSE06's valence-band top lies 0.90 eV below r²SCAN's, and its conduction-band bottom 0.20 eV above r²SCAN's, whose gap is 5.97 eV with the supercell's settings. Unless it is said below, a deep level stays put while those edges move, so its depth changes by that edge's shift.", "At a charge of −1, it has 4 O at 1.42 to 1.53 Å, where Si had 4 O at 1.58 to 1.65 Å. At a charge of 0, with one unpaired electron and 69% of the atoms' spin on two O, it has 4 O at 1.45 to 1.50 Å, where Si had 4 O at 1.58 to 1.65 Å. At a charge of +1, with two unpaired electrons, it has 4 O at 1.47 to 1.49 Å, where Si had 4 O at 1.58 to 1.65 Å.", "At a charge of 0 the defect can capture an electron from the conduction-band bottom, which frees 5.27 eV. The atoms then move, by 1.0 amu^½ Å in mass-weighted distance, and give 0.98 eV to phonons, so the emission peaks at 4.29 eV. Of that relaxation, 0.49 eV is the correction for the cell's size, mostly for the ions' polarisation beyond it. The motion and its forces are only those within the cell. By the forces that set off that motion, the phonons' mean energy is 94 meV, and so the Huang–Rhys factor is 10. That makes the band 0.72 eV wide at half its height in the cold, and 0.73 eV at 300 K. The two states' parabolas cross 4.7 eV up, which is the classical barrier to capture without light. Any error in HSE06's gap passes into these energies. Stiff modes rule the phonons' mean energy, so the Huang–Rhys factor is a lower bound. In our tests in GaN, this method's emission peaks were 0.15 to 0.9 eV too low.", "At a charge of +1, but for the move of the valence-band top to HSE06's, holes are bound hardly more deeply than in the perfect crystal, if at all, and may lie on the host. So that charge isn't counted. Whether a charge more positive than 0 is stable isn't known, since that turns on an energy that this method can't give.", "These numbers aren't settled, and are only for information. With the Fermi level at the valence-band top, the formation energy came out at 1.70 eV at a charge of +1. Counted from the valence-band top, the runs put the level (+1/0) at 0.75 eV.", "O₂ is taken as no richer than at 1000 K and 1 bar, and all else is at 0 K. With the Fermi level less than 2.82 eV below the conduction-band bottom its energy is below zero, so it would form until it had pushed the Fermi level back.", "Another form of this crystal is 5 meV per atom lower, so this one may be unstable to a distortion that this supercell can't hold."]}, "run_times": {"this_property": ["Our DFT code, r²SCAN single point (32 atoms, 36 k-points): 11 s on 4 vCPUs (AMD EPYC).", "Our DFT code, HSE06 single point with band energies (32 atoms, 16 k-points, bands at 2 k-points): 62 s on 16 vCPUs (AMD EPYC).", "Our DFT code, r²SCAN single point with band energies (32 atoms, 54 k-points, bands at 4 k-points): 15 s on 4 vCPUs (AMD EPYC).", "Our DFT code, r²SCAN DFPT Γ-point phonons, permittivity and Born charges with their ground state (32 atoms, 36 k-points, further k-points of its own for the field's response): 47 s on 16 vCPUs (AMD EPYC).", "pydefect, finite-size charge corrections, 11 runs: 2 s each on 4 vCPUs, summing to 22 s.", "Its runs, timed or not, include those on the perfect crystal, and any on an element, but not those behind its hull of competing phases."]}}